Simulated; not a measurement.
{"formula": "WP2", "space_group": "Cmc2_1", "property": "Bader charges", "method": {"name": "r²SCAN, with Bader's analysis of the density", "program": "our DFT code", "known_error": "In our tests on over 100 crystals, our DFT code's and VASP's mean charges of an element differed by 0.01 e in the median, and by about 0.3 e at most, in perchlorates, where our DFT code's match a calculation with all the electrons."}, "notes": ["Sites are numbered by element in the order of the structure's list, and are given only where an element's atoms differ by 0.05 e or more.", "A Bader charge is not an oxidation state: in a salt it's usually smaller, and in an alloy it also counts how the atoms share the space.", "Our own script averages the atoms' charges, and gives any maximum of the density on a bond between two like atoms of a non-metal or metalloid to those atoms.", "Electrons between the atoms, as in an electride, count as an atom's unless the density has a maximum there.", "The values leave out spin–orbit coupling.", "The remaining notes are on the crystal's structure and ground state.", "A real form can lie above another if it is made at high pressure or temperature. DFT can also misrank two forms, as r²SCAN puts rutile above anatase, and hcp Co above bcc."], "values": {"mean_charges_e": {"W": 1.02, "P": -0.51}, "charges_of_unlike_sites_e": {"P1": -0.43, "P2": -0.58}, "mean_basin_volumes_Å3": {"W": 13.6, "P": 15.4}}, "structure": {"cell": {"a": 3.184, "b": 11.17, "c": 4.99}, "sites": [["W", "4a", 0, 0.0934, 0], ["P", "4a", 0, 0.2994, 0.1986], ["P", "4a", 0, 0.4308, 0.8815]], "relaxed_in": "r²SCAN", "starting_structure": "a measured one from the Crystallography Open Database"}, "ground_state": {"method": "r²SCAN", "program": "our DFT code", "energy_above_hull_meV_per_atom": 15, "magnetic_order": "none"}, "notes_on_the_results": {"notes": ["The remaining notes are on the crystal's structure and ground state.", "The crystal lies 15 meV per atom above another structure of this formula, one from our own calculations in space group P-6m2."]}, "run_times": {"this_property": ["Our DFT code, r²SCAN single point with Bader charges (6 atoms, 1,080 k-points): 34 s on 4 vCPUs (AMD EPYC)."]}}